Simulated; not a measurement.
{"film": "HfN", "face": "HfN(100)", "precursor": "HfBr4", "co_reactants": ["(CH3)2NNH2"], "about": "A calculated cycle of thermal atomic layer deposition (ALD), in growth on one face of the film itself, so it says nothing of nucleation on another material. Its values are calculated, and use a measurement only where they say so. The precursor and the process may never have been tried, and volatility wasn't calculated. * marks an adsorbed species, (g) a gas and (s) a solid. Formulas show which atoms are joined, and no multiple bonds.", "caveat": "In rev-vdW-DF2's tests of this slab with Cl, CO and an adatom, a finer k-mesh than the energies' moved an energy of adsorption by up to 0.02 eV (1.1%), a wider cell (where the site was the same) by 0.01 eV (0.6%), and more held layers by 0.07 eV (3.0%), where the percentages are of those energies' mean size. Its low work function can bring the program's warning of density in the vacuum, but 7.5 Å more vacuum moved the energies of NH₃, NH₂ and Br by at most 0.001 eV (0.1% of their binding). Vibrations are taken on a rigid slab, so by the reduced mass the stretch of a bond to one of its N, other than H's, can be a quarter or more too low.", "series": ["Thermal ALD on HfN(100) with (CH3)2NNH2, in which the metal's precursor changes", "Thermal ALD on HfN(100) from HfBr4, in which the co-reactant changes", "Thermal ALD from HfBr4 and (CH3)2NNH2, in which the film or its face changes"], "conditions": "HfBr4 at 10 Pa for 2 s, then (CH3)2NNH2 at 100 Pa for 10 s, each followed by 5 s in vacuum.", "method": {"slab": "The slab was cut from the crystal at rev-vdW-DF2's lattice (a = 4.529 Å), and is 6.9 Å thick, with its lowest 50% of atoms held and Hf and N outermost. In rev-vdW-DF2 it had the lowest surface energy of 6 endings with the film's own formula, of 6 low-index faces that aren't polar, each in its smallest cell.", "dft": "Plane-wave PAW DFT in our DFT code. Each adsorbed fragment and each step was calculated alone on a slab about 11 to 14 Å wide. Learned potentials proposed poses and paths, and rev-vdW-DF2 gave the structures and the adsorbates' harmonic vibrations. r²SCAN+rVV10, optB88-vdW and RPBE are single points on those. optB88-vdW is close kin to rev-vdW-DF2, so their agreement shows little. RPBE has no dispersion, and can leave a molecule unbound on those structures, which acts as a false barrier to its landing, so its kinetics means little for bulky precursors.", "network": "The steps were listed by rule: the loss of each ligand, the scissions of small fragments, chosen transfers of H and of ligands, and the ways to volatile products. A step outside that list may be faster. A metal complex or silane that any of our cycles doses is taken only in the pose in which it lands, even where a step makes it on the face. Some have a form that is lower by 0.2 to about 2 eV, so such a step can be far too slow. A larger ligand breaks down only by the one or two routes that a rough search with the learned potential PET-MAD found easiest, and takes H in one order. That choice matters: for one Ru precursor, adding other cycles' carbon fragments cut the growth 7 to 600 times, and the precursor's own deposition thousands of times. On a nitride the metal can also take one NH3, or a fragment of it, which may have fewer H as ligands leave. It keeps that while its other ligands leave in one assumed order. The metal and its N then join a nitride as at a kink, bare or with one adsorbed O, or in the further run with one halogen, and nitrides can grow in every run. No N bridges two adsorbed metal atoms, and the slab's own N can be bonded to, but leaves only by way of the solid. An amine or a hydrazine gives the metal N only by breaking on the face. For crowding, species with only N, H and the metal count as a co-reactant's, whichever reactant brought their N.", "rates": "Harmonic transition-state theory, on the adsorbates' own modes less a saddle's lowest, with those under 50 cm⁻¹ raised to that, and ideal gases with their full entropy. There's no tunnelling, and equivalent paths count once. Diffusion and a molecule's landing in its adsorbed state are assumed to have no barrier. An atom joins or leaves a solid, with no barrier, as a bare adatom. On a flat face a lone one usually lies well above the solid, so the last ligand may leave more easily at a real step or island. A metal atom can also do so with one of the face's O, as at a kink, and in a further run with one halogen. Either can give etching, which may or may not be real. Where DFT's layers of a compound film's own elements, or of Al or Zn, gather into islands, atoms also pass straight between those and the solids, which can speed etching as well as growth, though a step's values are a lone adatom's. Other atoms first have to leave theirs.", "simulation": "Our own mean-field rate equations, with 15 sites a nm² and nothing fitted to measurements, ran from the clean face for up to 100 cycles. Residues can go on building up for thousands, so even a growth that isn't marked as still changing may later fall, or stop. By-products never return, one with a metal, Si or B but no C or H leaves no faster than its vapour pressure in that functional allows (where it isn't also a reactant, and the calculated solids and 100 Pa of O2 can make it up; RPBE's is often many powers of ten above the others', and can give false etching), and the face keeps its structure. In a cycle, residues stay on top and block the face, and a solid that their chemical potentials favour is only noted. The precursor was also run by itself, on the steps that all its cycles on this face share, and once more with its metal's carbides, nitrides, oxides and phosphides free to grow and one atomic layer of the film within reach. Any carbon of its own can also become graphite, with no barrier, in a third such run, and in no other. In those three its own O, and its N except on a nitride, are crowded as its other fragments are. No other solid has a surface of its own, so the model can miss the growth of an oxide that ends a real window. The cycles ended sooner only where they repeated exactly, or were very slow to integrate. Any others are marked as still changing if their deposit varied by over 5% plus 0.005 atoms a nm² in the last 30, unless they swing. A swing's mean can depend on the time steps. The metal and each calculated compound of the film's two elements can grow, with no barrier to nucleation or to mixing, though a bare metal atom reaches a compound only through its pure solid, and one atomic layer of the earlier film can react in each cycle, or in the whole of a reactant's run by itself. Many windows rest on that depth. Bare foreign adatoms that are under 1e-20 a site name no solid, unless the face also holds islands of them, or bare carbon chains.", "crowding": "A fragment's binding weakens as in DFT's layers of it, or of one with the same two or more atoms other than H, and steeply beyond the densest, which a small cell can make too sharp for a large ligand. Any other, and NH3, is raised by the layer's spreading pressure times its van der Waals footprint, and if it's volatile by at most its binding. Any attraction in DFT's layers is left out, unless single atoms gather into islands. A gas with a calculated vapour pressure counts as volatile above 1e-4 Pa, a sharp switch that can itself start or stop the growth. Only this cycle's own layers lend their curves, so another cycle on this face may crowd the same fragment differently. A molecule that may lie on top of the layer takes almost no room, so one that evaporates slowly can pile up past a layer. A metal complex's saddle is raised as its reactants are, and any other by the mean of its two sides. There are no hydrogen bonds between unlike species, so NH3 and H2O are hindered too much. In 5678 of our rev-vdW-DF2 calculations of a fragment or a saddle in a layer of another, made after this rule was chosen, the mean rise was 0.52 eV, and 0.80 eV by this rule, whose mean error was 0.50 eV (77% of the rises' mean size). 40% of those layers were of O, CO, Cl or F, and 75% on pure metals. A full layer can jam, since a step's products need their whole size in it, which can give a false lack of growth. Growth can be very sensitive to those sizes: making one residue 7% smaller cut one cycle's a hundredfold, and giving fragments that differ only in H their own sizes, in place of one, moved some onsets by over 200 K, in several functionals alike. The model also assumes that H crowds only H, that bare metal atoms crowd only each other, that a co-reactant's own O, N, halogen, Si, B, Al or Zn species crowd only each other (but for O beside a halide or oxide precursor), and that all the rest crowd each other. In DFT's layers those groups do crowd each other. The assumption stands in for a real layer's defects and for reactions on top of it, so the groups' amounts can add up to more than a real face holds. One further run has a single group. Where a layer was calculated in two cells, and its lone fragment binds more strongly in the wider one than in the narrower, that gain is left out, as is any smaller repulsion."}, "checks_against_measurements": ["This model missed our pass mark against published processes (70% of each outcome right, and temperatures within 50 K, better than guessing their median and 75% in order). So did an earlier version, whose cases guided its changes. It ran at its own doses, on flat faces, and is fitted to no case, but wasn't built blind to any. Growth counted, self-limited or not, at any temperature that the paper tried, unless one foreign solid stayed favoured. The figures are rev-vdW-DF2's. Its new cases are too few for a pass. Of 6 processes that grew the metal, it grew it in 3, but all of those are just old cases with one more dose. In 6 that grew an oxide or a nitride, it grew no metal, but nothing else either. For 7 precursors, its temperatures of decomposition were a mean 219 K from the published ones (42% of the absolute temperature; +162 K with its sign), or 120 K (23%; +40 K) if their carbon can become graphite, against 85 K for guessing their median. Many of the published ones are only upper bounds, and one is disputed. On the old cases, which are no test of the changes, it grew the metal in 19 of the 24 that did (RPBE in 4, and rev-vdW-DF2 in 2 if every adsorbate crowds every other), and wrongly in 3 of the 11 that didn't. It was off by 78 K (16%; +58 K) in 18 lowest reported temperatures of growth, against 47 K for guessing, and by 267 K (50%; +255 K) in 8 of decomposition, or 126 K (24%; +37 K) with graphite, against 86 K. Temperatures outside 50 to 650 °C count as those ends, and without graphite 9 of the 15 precursors didn't decompose below 650 °C. Most of the processes that grew the metal burn the ligands of Ru, Rh or Ir, and none confirms the model's growth from a chloride, or of a silicide or an aluminide.", "The model also missed our pass mark on published processes for Co, Cu, Ni, Pt, W and four nitrides, with no silicide or aluminide among them. They were listed beforehand, but the model was then changed after runs on closely related cycles, and a few weren't calculated. In rev-vdW-DF2 it grew the metal in 13 of 15 that did (7 if every adsorbate crowds every other, and 4 in RPBE), though two of those were only a Cu precursor's own decomposition. The count stayed at 13 until more of nitrogen's steps were added, which made it 14, but that came after these results had been seen, so the gain is no test. It grew the metal in just 2 of 12 more that had been set aside as poorer tests. It grew a conducting nitride in 2 of 10 that did, and only from 450 °C. Of 28 that gave an oxide, another nitride or nothing, it wrongly grew the conductor in 11 (4 with that crowding), and nothing in 14. With O₂ or O₃ as the only co-reactant, all 12 processes of Co, Cu, Ni and W really gave oxides, but it gave the metal in 7. It was off by a mean 122 K (23% of the absolute temperature; +89 K with its sign) in 11 lowest reported temperatures of growth, most of all on the nitrides, against 79 K for guessing their median. In 11 temperatures of decomposition, many only bounds and none on Cu or Ni, it was off by 264 K (51%; +264 K), or 135 K (26%; +84 K) with graphite, against 66 K. Those figures count as 650 °C the 2 that didn't grow below that, and the 7 that didn't decompose (1 with graphite).", "Against the tabulated enthalpies of 26 whole reactions of 12 precursors (halides, carbonyls and RuO₄), for each molecule of precursor, the mean absolute error was 1.57 eV (47% of the mean size) in rev-vdW-DF2, 1.59 (47%) in r²SCAN+rVV10, 1.94 (57%) in optB88-vdW and 1.76 (52%) in RPBE. Every one was too far uphill in every method, so the methods' spread doesn't show this error. VASP repeated three of them in all but RPBE, and was a further 0.05 to 0.36 eV uphill (2% to 13% of the error). In rev-vdW-DF2, 93 differences between them of over 0.3 eV (5.1 on average) were 15% off, and 95% had the right sign. So rev-vdW-DF2 missed our pass mark (0.5 eV and 15%). For 3 that burn two precursors' ligands, the mean absolute error was 5.53 eV (8.9% of the mean size) in rev-vdW-DF2, 4.46 (7.1%) in r²SCAN+rVV10, 5.67 (9.1%) in optB88-vdW and 4.88 (7.8%) in RPBE. So rev-vdW-DF2 missed our pass mark (the same).", "Against 15 barriers of small molecules on Ru, Rh, Ir and NiAl, derived from measurements (three are those of functionals that match molecular beams, one of them RPBE), the mean absolute error was 0.41 eV (46% of the mean size) in rev-vdW-DF2, 0.50 (55%) in r²SCAN+rVV10, 0.35 (39%) in optB88-vdW and 0.16 (18%) in RPBE. On average rev-vdW-DF2 put the 7 from the gas 0.56 eV (77%) too low, the 5 splittings on the surface 0.29 eV (31%) too low and the 3 recombinations 0.28 eV (22%) too high. In rev-vdW-DF2, 29 differences between them of over 0.2 eV (0.87 on average) were 58% off, and 86% had the right sign. So rev-vdW-DF2 missed our pass mark (0.2 eV and 25%, with differences under 50% off and 85% right in sign). RPBE met it. Trends between faces are barely tested. No measured case had a halogen, a precursor or a large ligand, or was on Mo or a silicide.", "Against 9 binding energies of H, O and small molecules on Ru, Rh and Ir, derived from measurements, the mean absolute error was 0.33 eV (29% of the mean size) in rev-vdW-DF2, 0.49 (43%) in r²SCAN+rVV10, 0.33 (29%) in optB88-vdW and 0.29 (25%) in RPBE. In rev-vdW-DF2, all of them were too strong. RPBE's error is mostly that of NH₃ and two alkanes, which it binds too weakly or not at all. In rev-vdW-DF2, 7 differences between them of over 0.2 eV (0.61 on average) were 25% off, and 100% had the right sign. So rev-vdW-DF2 missed our pass mark (0.2 eV and 25%, with differences under 50% off and 85% right in sign). Trends between faces are barely tested. No measured case had a halogen, a precursor or a large ligand, or was on Mo or a compound."], "this_network": {"fragments": 87, "steps": {"with a saddle": 147, "with no saddle on their lowest proposed path": 3, "with an estimated top": 23, "dropped, since a fragment of theirs falls apart by itself": 3, "left out for want of a value": 2}, "layers": 13, "left_out": ["Hf(NH2)Br4* + H* → Hf(NH2)Br3* + HBr*", "Hf(NH2)Br2* + H* → Hf(NH2)Br* + HBr*"]}, "how_steps_are_given": "Each functional's list is the reaction energy and the barrier (electronic, in eV), and log10 of the rate constant per second at 200, 300 and 400 °C. All are for the bare face, and count from reactants that lie apart, so crowding changes them. A rate is the constant times each reactant's coverage, and a landing's is for one site at its dose's pressure. The bonds and the prefactor are rev-vdW-DF2's, and the prefactor goes with the electronic barrier at 300 °C. The lists of fastest steps rank only scissions, chosen transfers and desorption, and not additions or most other reverse steps, which may be faster.", "cycle": {"simulation": "rev-vdW-DF2's at 450 °C", "outcome": "self-limited growth, off the film's composition", "its last cycle's balance for each Hf atom, to two figures, without traces but with side reactions, which an endless supply of gas can make huge": "HfBr4(g) + 210000 (CH3)2NNH2(g) → 0.33 Hf3N4(s) + 0.05 HN(CH3)2(g) + 210000 CH3NCH2(g) + 1.1 C2H4(g) + 990 CH2NH(g) + 0.25 CH3Br(g) + 1200 HCN(g) + 52000 H2(g) + 17000 N2(g) + 3.8 HBr(g) + 120 CH3(g) + 12 CH4(g) + 180000 NH3(g)", "doubt": "For its gases to leave at 450 °C, the model's crowding has to weaken their binding: CH3Br's by at least 1.1 eV. On a real face they may stay, or react in another way.", "route": "One closed route along that cycle's net flows, for one unit of Hf3N4. Others run beside it, so its net reaction needn't be the balance.", "net": {"reaction": "3 HfBr4(g) + 9/2 (CH3)2NNH2(g) → Hf3N4(s) + 9/2 CH3NCH2(g) + 12 HBr(g) + 1/2 NH3(g)", "electronic energy, and free energy at 200, 300 and 400 °C with each gas at 1 bar, in eV": {"rev-vdW-DF2": [6.64, -1.19, -2.45, -3.71], "r²SCAN+rVV10": [7.23, -0.6, -1.86, -3.13], "optB88-vdW": [6.78, -1.05, -2.31, -3.57], "RPBE": [7.95, 0.13, -1.13, -2.4]}, "agreement": "The functionals agree on the sign at 300 °C, where they differ by up to 1.32 eV, or 68% of its mean size."}, "doses": [{"dose": "HfBr4", "sum": "3 HfBr4(g) → 3 HfBr4*", "steps": [{"step": "HfBr4(g) → HfBr4*", "times": "3", "rev-vdW-DF2": [-4.48, 0.0, 3.6, 3.5, 3.5], "r²SCAN+rVV10": [-5.15, 0.0, 3.6, 3.5, 3.5], "optB88-vdW": [-4.65, 0.0, 3.6, 3.5, 3.5], "RPBE": [-2.61, 0.0, 3.6, 3.5, 3.5]}]}, {"dose": "(CH3)2NNH2", "sum": "3 HfBr4* + 9/2 (CH3)2NNH2(g) → Hf3N4(s) + 9/2 CH3NCH2(g) + 12 HBr(g) + 1/2 NH3(g)", "steps": [{"step": "(CH3)2NNH2(g) → (CH3)2NNH2*", "times": "9/2", "rev-vdW-DF2": [-1.43, 0.0, 5.0, 5.0, 4.9], "r²SCAN+rVV10": [-1.62, 0.0, 5.0, 5.0, 4.9], "optB88-vdW": [-1.54, 0.0, 5.0, 5.0, 4.9], "RPBE": [-0.29, 0.0, 2.4, 2.1, 1.9]}, {"step": "(CH3)2NNH2* → CH3N(CH3)NH* + H*", "times": "9/2", "rev-vdW-DF2": [-0.84, 0.62, 7.7, 8.6, 9.2], "r²SCAN+rVV10": [-1.16, 0.58, 8.0, 8.8, 9.4], "optB88-vdW": [-1.01, 0.65, 7.3, 8.2, 8.9], "RPBE": [-1.01, 0.66, 7.2, 8.2, 8.9], "bonds_at_the_saddle": "N–H 1.39 Å", "log10_prefactor": 14.0}, {"step": "CH3N(CH3)NH* → N(CH3)2* + NH*", "times": "9/2", "rev-vdW-DF2": [-1.0, 0.79, 6.0, 7.4, 8.3], "r²SCAN+rVV10": [-1.3, 0.76, 6.3, 7.6, 8.5], "optB88-vdW": [-1.19, 0.7, 6.9, 8.1, 9.0], "RPBE": [-1.46, 0.74, 6.5, 7.8, 8.7], "bonds_at_the_saddle": "N–N 1.93 Å", "log10_prefactor": 14.3}, {"step": "N(CH3)2* → CH3NCH2* + H*", "times": "9/2", "rev-vdW-DF2": [0.17, 0.8, 4.2, 5.6, 6.5], "r²SCAN+rVV10": [-0.11, 0.85, 3.7, 5.1, 6.1], "optB88-vdW": [0.03, 0.78, 4.5, 5.8, 6.7], "RPBE": [0.11, 0.99, 2.2, 3.9, 5.1], "bonds_at_the_saddle": "C–H 2.09 Å", "log10_prefactor": 12.6}, {"step": "CH3NCH2* → CH3NCH2(g)", "times": "9/2", "rev-vdW-DF2": [1.97, 1.97, -3.6, 0.0, 2.5], "r²SCAN+rVV10": [2.43, 2.43, -8.5, -4.1, -1.0], "optB88-vdW": [2.15, 2.15, -5.5, -1.6, 1.1], "RPBE": [1.34, 1.34, 3.1, 5.5, 7.2], "log10_prefactor": 17.3}, {"step": "HfBr4* + NH* → Hf(NH)Br4*", "times": "3", "rev-vdW-DF2": [-0.94, 1.04, 1.1, 3.0, 4.4], "r²SCAN+rVV10": [-0.95, 1.15, -0.1, 2.1, 3.6], "optB88-vdW": [-0.91, 1.06, 0.9, 2.9, 4.2], "RPBE": [-1.0, 1.08, 0.7, 2.7, 4.1], "bonds_at_the_saddle": "Hf–N 3.06 Å", "log10_prefactor": 12.2}, {"step": "Hf(NH)Br4* → Hf(NH)Br3* + Br*", "times": "3", "rev-vdW-DF2": [-0.66, 0.39, 8.3, 9.0, 9.5], "r²SCAN+rVV10": [-0.73, 0.43, 7.8, 8.6, 9.2], "optB88-vdW": [-0.67, 0.37, 8.5, 9.2, 9.6], "RPBE": [-0.61, 0.37, 8.5, 9.2, 9.7], "bonds_at_the_saddle": "Hf–Br 4.38 Å", "log10_prefactor": 12.4}, {"step": "Hf(NH)Br3* → HfNBr3* + H*", "times": "3", "rev-vdW-DF2": [0.39, 1.8, -5.0, -1.9, 0.3], "r²SCAN+rVV10": [0.14, 1.81, -5.2, -2.0, 0.2], "optB88-vdW": [0.23, 1.78, -4.8, -1.7, 0.4], "RPBE": [0.24, 1.85, -5.6, -2.4, -0.1], "bonds_at_the_saddle": "N–H 1.55 Å", "log10_prefactor": 13.9}, {"step": "HfNBr3* → HfNBr2* + Br*", "times": "3", "rev-vdW-DF2": [0.3, 0.46, 7.7, 8.5, 9.2], "r²SCAN+rVV10": [0.32, 0.53, 7.0, 8.0, 8.7], "optB88-vdW": [0.29, 0.45, 7.8, 8.7, 9.3], "RPBE": [0.08, 0.41, 8.2, 9.0, 9.6], "bonds_at_the_saddle": "Hf–Br 4.38 Å", "log10_prefactor": 12.6}, {"step": "HfNBr2* → HfNBr* + Br*", "times": "3", "rev-vdW-DF2": [0.44, 0.88, 3.5, 5.1, 6.2], "r²SCAN+rVV10": [0.28, 0.82, 4.1, 5.6, 6.7], "optB88-vdW": [0.34, 0.8, 4.3, 5.8, 6.8], "RPBE": [0.23, 0.88, 3.4, 5.1, 6.2], "bonds_at_the_saddle": "Hf–Br 3.55 Å", "log10_prefactor": 12.8}, {"step": "HfNBr* → HfN* + Br*", "times": "3", "rev-vdW-DF2": [0.37, 0.52, 6.8, 7.8, 8.5], "r²SCAN+rVV10": [0.4, 0.6, 6.0, 7.1, 7.9], "optB88-vdW": [0.34, 0.51, 7.0, 7.9, 8.6], "RPBE": [0.25, 0.52, 6.9, 7.8, 8.5], "bonds_at_the_saddle": "Hf–Br 4.14 Å", "log10_prefactor": 12.4}, {"step": "HfN* → HfN(s), as at a kink, with no saddle by assumption", "times": "3", "reaction_energy_eV": {"rev-vdW-DF2": -3.27, "r²SCAN+rVV10": -3.31, "optB88-vdW": -3.12, "RPBE": -2.89}}, {"step": "Br* + H* → HBr(g)", "times": "12", "note": "No minimum was found for HBr*, whose pieces stand for it.", "rev-vdW-DF2": [2.94, 2.94, -16.1, -10.7, -6.9], "r²SCAN+rVV10": [3.49, 3.49, -22.0, -15.6, -11.1], "optB88-vdW": [3.17, 3.17, -18.5, -12.7, -8.7], "RPBE": [2.7, 2.7, -13.5, -8.6, -5.1], "log10_prefactor": 15.1}, {"step": "2 NH* → NH2* + N*", "rev-vdW-DF2": [0.31, 0.72, 5.0, 6.1, 6.9], "r²SCAN+rVV10": [0.36, 0.76, 4.6, 5.8, 6.7], "optB88-vdW": [0.39, 0.82, 3.9, 5.3, 6.2], "RPBE": [0.72, 1.11, 0.9, 2.7, 4.0], "bonds_at_the_saddle": "N–H 1.33 Å, N–H 1.31 Å", "log10_prefactor": 12.5}, {"step": "3 HfN(s) + N* → Hf3N4(s)", "reaction_energy_eV": {"rev-vdW-DF2": -1.29, "r²SCAN+rVV10": -1.35, "optB88-vdW": -1.24, "RPBE": -0.97}}, {"step": "2 NH2* → NH3* + NH*", "times": "1/2", "rev-vdW-DF2": [1.08, 1.08, 3.5, 5.6, 7.1], "r²SCAN+rVV10": [1.15, 1.15, 2.7, 5.0, 6.6], "optB88-vdW": [1.06, 1.06, 3.7, 5.8, 7.3], "RPBE": [0.8, 0.8, 6.5, 8.1, 9.2], "bonds_at_the_saddle": "N–H 1.41 Å, N–H 1.25 Å", "log10_prefactor": 15.1}, {"step": "NH3* → NH3(g)", "times": "1/2", "rev-vdW-DF2": [1.07, 1.07, 4.5, 6.3, 7.5], "r²SCAN+rVV10": [1.17, 1.17, 3.4, 5.4, 6.7], "optB88-vdW": [1.11, 1.11, 4.1, 5.9, 7.2], "RPBE": [0.59, 0.59, 9.6, 10.5, 11.1], "log10_prefactor": 15.7}]}]}, "competing_reactions": {"fastest_steps_of_each_reactant_and_ligand": {"HfBr4*": [{"step": "HfBr4* → HfBr3* + Br*", "rev-vdW-DF2": [0.69, 0.99, 2.4, 4.3, 5.6], "r²SCAN+rVV10": [0.51, 0.91, 3.2, 4.9, 6.1], "optB88-vdW": [0.62, 0.94, 3.0, 4.7, 5.9], "RPBE": [0.38, 0.91, 3.2, 4.9, 6.1], "bonds_at_the_saddle": "Hf–Br 3.88 Å", "log10_prefactor": 12.9}, {"step": "HfBr4* + H* → HfBr3* + Br* + H*", "note": "No minimum was found for HBr*, whose pieces stand for it.", "rev-vdW-DF2": [0.69, 3.23, -20.3, -14.3, -10.1], "r²SCAN+rVV10": [0.51, 3.64, -24.6, -17.9, -13.2], "optB88-vdW": [0.62, 3.33, -21.3, -15.1, -10.8], "RPBE": [0.38, 3.28, -20.8, -14.7, -10.5], "bonds_at_the_saddle": "Hf–Br 3.67 Å, Br–H 1.59 Å", "log10_prefactor": 14.1}, {"step": "HfBr4* → HfBr4(g)", "rev-vdW-DF2": [4.48, 4.48, -28.8, -20.6, -14.9], "r²SCAN+rVV10": [5.15, 5.15, -35.9, -26.5, -19.9], "optB88-vdW": [4.65, 4.65, -30.5, -22.1, -16.2], "RPBE": [2.61, 2.61, -8.8, -4.2, -0.9], "log10_prefactor": 18.8}], "(CH3)2NNH2*": [{"step": "(CH3)2NNH2* → N(CH3)2* + NH2*", "rev-vdW-DF2": [-2.49, 0.25, 11.4, 11.8, 12.1], "r²SCAN+rVV10": [-2.87, 0.29, 11.1, 11.5, 11.8], "optB88-vdW": [-2.67, 0.2, 11.9, 12.2, 12.4], "RPBE": [-2.81, 0.24, 11.5, 11.9, 12.1], "bonds_at_the_saddle": "N–N 1.72 Å", "log10_prefactor": 14.0}, {"step": "(CH3)2NNH2* → CH3N(CH3)NH* + H*", "values": "as above"}, {"step": "(CH3)2NNH2* → (CH3)2NNH2(g)", "rev-vdW-DF2": [1.43, 1.43, 3.5, 6.0, 7.7], "r²SCAN+rVV10": [1.62, 1.62, 1.4, 4.2, 6.2], "optB88-vdW": [1.54, 1.54, 2.3, 5.0, 6.8], "RPBE": [0.29, 0.29, 13.0, 13.1, 13.1], "log10_prefactor": 18.5}]}, "the_precursor_alone": {"about": "One dose and purge of the precursor on the clean face at 400 °C, in rev-vdW-DF2's simulation.", "gases_given_off_less_taken_up_per_nm2": {"HfBr4(g)": -2.2}, "left_on_each_nm2": {"HfBr4*": 2.2}, "one_of_its_routes": "HfBr4(g) → HfBr4*", "steps": [{"step": "HfBr4(g) → HfBr4*", "values": "as above"}]}, "by_thermodynamics": {"about": "Each reactant's most favourable overall reaction by itself or with the film, whatever its rate, among the calculated solids and this network's gases, by rev-vdW-DF2's free energy at 300 °C.", "HfBr4": "none", "(CH3)2NNH2": {"reaction": "6 HfN(s) + (CH3)2NNH2(g) → 2 Hf3N4(s) + 2 CH4(g)", "electronic energy, and free energy at 200, 300 and 400 °C with each gas at 1 bar, in eV": {"rev-vdW-DF2": [-3.54, -4.15, -4.24, -4.33], "r²SCAN+rVV10": [-4.45, -5.06, -5.15, -5.24], "optB88-vdW": [-3.92, -4.53, -4.62, -4.71], "RPBE": [-3.03, -3.64, -3.73, -3.82]}, "agreement": "The functionals agree on the sign at 300 °C, where they differ by up to 1.42 eV, or 32% of its mean size."}}, "decomposition_in_the_gas": {"method": "Single points in Gaussian bases in our DFT code, on PBE0-D3(BJ) structures, for the single steps that a search with the learned potential OrbMol-v2 found likeliest. Saddles have transition-state theory's rates, and bonds that break without one a ceiling, from rejoining at every collision. The rates are for 10 Pa of the vapour in 100 Pa of N2, and are forward ones alone, so less is lost where the products rejoin. Surfaces, chains and routes of several steps aren't counted, and can be far faster. Against 5 measured rates of silanes' and aluminium alkyls' eliminations at high pressure, the rates were off by a mean factor of 18.1 in ωB97M-V, 19.8 in PBE0-D3(BJ) and 86.0 in r²SCAN-D4. As free-energy barriers, in ωB97M-V, 8 differences between them of over 0.2 eV (0.68 on average) were 29% off, and 100% had the right sign. So ωB97M-V missed our pass mark (tenfold, with differences under 50% off and 85% right in sign). No transition metal's rate was checked, nor the slowing at low pressure. These rates aren't in the simulation.", "HfBr4": {"fastest_at_400_°C": "HfBr4 → HfBr3 + Br", "log10 of a ceiling on the calculated channels' forward rate per second at 200, 300 and 400 °C": {"ωB97M-V": [-29.3, -21.4, -16.1], "PBE0-D3(BJ)": [-30.2, -22.1, -16.7], "r²SCAN-D4": [-30.7, -22.6, -17.0], "ωB97M(2)": [-30.9, -22.7, -17.1], "CCSD(T)": [-30.8, -22.6, -17.1]}}, "(CH3)2NNH2": {"fastest_at_400_°C": "(CH3)2NNH2 → N(CH3)2 + NH2", "log10 of a ceiling on the calculated channels' forward rate per second at 200, 300 and 400 °C": {"ωB97M-V": [-9.6, -4.9, -1.7], "PBE0-D3(BJ)": [-8.5, -4.0, -1.1], "r²SCAN-D4": [-6.3, -2.5, 0.1], "ωB97M(2)": [-10.2, -5.3, -2.0], "CCSD(T)": [-9.4, -4.7, -1.6]}}}}, "simulated_growth": {"about": "Simulated every 25 °C. Growth is the metal's atoms a nm² in the last cycle, and counts from 0.15. It's unlimited, as in chemical vapour deposition, if it's over 30 or if a dose of the precursor by itself still deposits over a quarter as much after 200 to 1,900 s of it, on the shared steps, which lack any traps or routes that this cycle's add. That deposit may then still be changing, by tenfold or more. What one reactant deposits otherwise is named at about that share, and etching is a net loss of the metal. Such rates assume an endless supply of gas. Self-limited growth needn't be saturated, since the cycle may clear the residues that stop a reactant by itself. A window is where growth is self-limited, the metal's share of the deposit is within 9 at.% of the film's, the precursor doesn't go on depositing with its residues, and no foreign solid is named. One is named only if it's favoured at the end of every dose (in unlimited growth, of the precursor's), among the elements and the incomplete set of compounds, nearly all binary, that were calculated. The face also has to hold over one atom a nm² of each of its foreign elements, even if only in whole ligands, so a solid may be favoured within a window too. Of several, the one that gains most for each of its atoms is named, though another may be more stable. Here a deposit with over 7 N for 6 Hf is off the film's composition too, since Hf3N4 would otherwise count as HfN. All four functionals put every checked deposition from a halide, a carbonyl or RuO4 too far uphill, by about half of its enthalpy's mean size, so a lack of growth, or etching, may be false even where they agree.", "doubt": "On a nitride the model has only some of the states through which a real cycle may run, and the metal has to lose its halogens and organic ligands before it joins the film. That can decide the outcome, so a lack of growth may be false. In rev-vdW-DF2 a deposit of another composition grows at 450 to 650 °C, which doesn't count as the film. At 450 °C the solids gain 1.3 N for each Hf.", "rev-vdW-DF2": {"outcomes": {"50 to 425 °C": "no growth of HfN", "450 to 475 °C": "self-limited growth, off the film's composition", "500 to 650 °C": "self-limited growth, off the film's composition, with solid C favoured"}, "°C": [100, 150, 200, 250, 300, 350, 400], "Hf in a cycle": [0, 0, 0, 0, 0, 0, 0.025], "N in a cycle": [0, 0, 0, 0, 0, 0, 0.034], "Hf from the precursor alone": [0, 0, 0, 0, 0, 0, 0], "still_changing_in_the_last_cycle": "125 °C", "at_400_°C_where_the_cycles_give_no_growth": {"left_on_each_nm2": {"Br*": 2.0, "HfNBr3*": 1.6}, "most_limiting_step": "Br* + H* → HBr(g), in the dose and purge of (CH3)2NNH2. Its barrier on the bare face is 2.94 eV. Made ten times faster both ways, it raises the growth a few cycles later from 0.025 to 0.13, the most of 51 tried that pile up no residue. Over the last 20 of 200 more cycles the mean growth is 0.13 with that haste, and 0.025 without."}}, "r²SCAN+rVV10": {"outcomes": {"50 to 500 °C": "no growth of HfN", "525 to 575 °C": "self-limited growth, off the film's composition", "600 °C": "self-limited growth, off the film's composition, with solid C favoured", "625 to 650 °C": "no growth of HfN, with solid C favoured"}, "°C": [100, 150, 200, 250, 300, 350, 400], "Hf in a cycle": [0, 0, 0, 0, 0, 0, 0], "N in a cycle": [0, 0, 0, 0, 0, 0, 0], "Hf from the precursor alone": [0, 0, 0, 0, 0, 0, 0], "at_400_°C_where_the_cycles_give_no_growth": {"left_on_each_nm2": {"NH*": 1.4, "Hf(NH)Br4*": 1.1, "HfNBr3*": 1.1, "Br*": 0.21}, "most_limiting_step": "Br* + H* → HBr(g), in the dose and purge of HfBr4. Its barrier on the bare face is 3.49 eV. Made ten times faster both ways, it raises the growth a few cycles later from 0.00068 to 0.0017, the most of 40 tried that pile up no residue. Over the last 20 of 200 more cycles the mean growth is 0.0056 with that haste, and 0.0012 without."}}, "optB88-vdW": {"outcomes": {"50 to 425 °C": "no growth of HfN", "450 to 475 °C": "self-limited growth, off the film's composition", "500 to 650 °C": "self-limited growth, off the film's composition, with solid C favoured"}, "°C": [100, 150, 200, 250, 300, 350, 400], "Hf in a cycle": [0, 0, 0, 0, 0, 0, 0.024], "N in a cycle": [0, 0, 0, 0, 0, 0, 0.033], "Hf from the precursor alone": [0, 0, 0, 0, 0, 0, 0], "still_changing_in_the_last_cycle": "125 °C", "at_400_°C_where_the_cycles_give_no_growth": {"left_on_each_nm2": {"Br*": 3.6, "HfNBr3*": 1.2, "NH*": 0.093}, "most_limiting_step": "Br* + H* → HBr(g), in the dose and purge of (CH3)2NNH2. Its barrier on the bare face is 3.17 eV. Made ten times faster both ways, it raises the growth a few cycles later from 0.024 to 0.1, the most of 51 tried that pile up no residue. Over the last 20 of 200 more cycles the mean growth is 0.1 with that haste, and 0.024 without."}}, "RPBE": {"outcomes": {"50 to 550 °C": "no growth of HfN", "575 to 650 °C": "self-limited growth, off the film's composition"}, "°C": [100, 150, 200, 250, 300, 350, 400], "Hf in a cycle": [0, 0, 0, 0, 0, 0.0063, 0.015], "N in a cycle": [0, 0.0053, 0, 0.0086, 0, 0.0083, 0.02], "Hf from the precursor alone": [0, 0, 0, 0, 0, 0, 0], "at_400_°C_where_the_cycles_give_no_growth": {"left_on_each_nm2": {"Br*": 4.9, "NH*": 0.27}, "most_limiting_step": "Br* + H* → HBr(g), in the dose and purge of (CH3)2NNH2. Its barrier on the bare face is 2.70 eV. Made ten times faster both ways, it raises the growth a few cycles later from 0.015 to 0.045, the most of 20 tried that pile up no residue. Over the last 20 of 200 more cycles the mean growth is 0.045 with that haste, and 0.015 without."}}, "rev-vdW-DF2, if every adsorbate crowds every other": {"50 to 400 °C": "no growth of HfN", "425 to 550 °C": "self-limited growth, off the film's composition", "575 to 650 °C": "self-limited growth, off the film's composition, with solid C favoured"}, "rev-vdW-DF2, if a metal atom can join or leave the film with one halogen, as at a kink": {"50 to 400 °C": "no growth of HfN", "425 to 475 °C": "self-limited growth, off the film's composition", "500 to 650 °C": "self-limited growth, off the film's composition, with solid C favoured"}}, "one_simulated_cycle": {"about": "Cycle 15 of rev-vdW-DF2's simulation at 450 °C, on each nm². Only the largest amounts are given.", "doses": [{"dose": "HfBr4", "gases_given_off_less_taken_up": {"HfBr4(g)": -0.26}, "left_after_its_purge": {"Br*": 3.2, "HfNBr3*": 1.0, "HfBr4*": 0.26}, "change_in_solids": {"HfN(s)": 0.072}}, {"dose": "(CH3)2NNH2", "gases_given_off_less_taken_up": {"(CH3)2NNH2(g)": -54000, "CH3NCH2(g)": 54000, "NH3(g)": 45000, "H2(g)": 13000, "N2(g)": 4300, "HCN(g)": 300, "CH2NH(g)": 250}, "left_after_its_purge": {"Br*": 3.0, "HfNBr3*": 1.1}, "change_in_solids": {"Hf3N4(s)": 0.084, "HfN(s)": -0.068}}]}, "simulated_window_up_to_400_°C": {"rev-vdW-DF2": "none", "r²SCAN+rVV10": "none", "optB88-vdW": "none", "RPBE": "none", "agreement": "No functional has one.", "rev-vdW-DF2, if every adsorbate crowds every other": "none", "rev-vdW-DF2, if the steps whose tops weren't found have no barrier": "none", "rev-vdW-DF2, if a metal atom can join or leave the film with one halogen, as at a kink": "none"}}